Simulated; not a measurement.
{"material": "MgB2", "structure_type": "space group P6/mmm", "space_group": "P6/mmm (191)", "method": "Plane-wave PAW DFT, on a perfect, fully ordered crystal. r²SCAN, PBEsol and RPBE each relaxed it at 0 K within its space group, and searched its primitive cell for a lower electronic or magnetic state. Each keeps its own lattice. The main method is r²SCAN, whose lattice and moments any further method takes, with no such search. Spin–orbit coupling is left out unless it's named. The linearised Boltzmann equation was solved with harmonic phonons and their couplings from density-functional perturbation theory. It leaves out thermal expansion, anharmonicity, defects, and scattering by other electrons or by spins. A mean resistivity is that of the mean conductivity. A mean free path is the Fermi surface's ρλ over the resistivity, unless it's weighted by the current.", "lab_check": "This method missed its lab check. At room temperature the main method differed from the measured phonon-limited resistivities of 10 compounds by a factor of 1.6 on average (7 too low). Studies of one compound can differ by 70%. It differed from 16 less certain values, most of which include defects' resistance, by a factor of 1.9 on average (15 too low).", "conventional_cell_by_method": {"r²SCAN": {"a_A": 3.0684, "c_A": 3.5112}, "PBEsol": {"a_A": 3.0636, "c_A": 3.4976}, "RPBE": {"a_A": 3.0954, "c_A": 3.5601}}, "primitive_cell_in_r²SCAN": {"vectors_A": [[3.0684, 0.0, 0.0], [-1.5342, 2.6573, 0.0], [0.0, 0.0, 3.5112]], "fractional_sites": [["Mg", 0.0, 0.0, 0.0], ["B", 0.3333, 0.6667, 0.5], ["B", 0.6667, 0.3333, 0.5]]}, "doubts": ["Some of these results are doubtful; see the notes after them."], "by_method": {"r²SCAN": {"resistivity_uohm_cm": {"295 K": {"along a": 6.38, "along c": 6.01, "mean": 6.25}, "373 K": {"along a": 10.2, "along c": 9.5, "mean": 9.94}, "673 K": {"along a": 24.3, "along c": 22.5, "mean": 23.7}}, "at_295_K": {"mean_free_path_nm": {"along a": 13.5, "along c": 18.4}, "current_weighted_mean_free_path_nm": {"along a": 18.3, "along c": 20.6}}, "on_the_0_K_Fermi_surface": {"electron_phonon_coupling": 0.677, "transport_coupling": {"along a": 0.621, "along c": 0.437}, "log_mean_phonon_meV": 61.3, "squared_plasma_energy_eV2": {"along a": 52.9, "along c": 45.8}}}, "PBEsol": {"resistivity_uohm_cm": {"295 K": {"along a": 5.75, "along c": 5.35, "mean": 5.61}, "373 K": {"along a": 9.16, "along c": 8.42, "mean": 8.9}, "673 K": {"along a": 22.0, "along c": 19.9, "mean": 21.2}}, "at_295_K": {"mean_free_path_nm": {"along a": 14.6, "along c": 19.6}, "current_weighted_mean_free_path_nm": {"along a": 19.3, "along c": 21.9}}, "on_the_0_K_Fermi_surface": {"electron_phonon_coupling": 0.595, "transport_coupling": {"along a": 0.546, "along c": 0.397}, "log_mean_phonon_meV": 61.5, "squared_plasma_energy_eV2": {"along a": 52.4, "along c": 47.2}}}, "RPBE": {"resistivity_uohm_cm": {"295 K": {"along a": 6.69, "along c": 6.29, "mean": 6.55}, "373 K": {"along a": 10.5, "along c": 9.79, "mean": 10.3}, "673 K": {"along a": 24.6, "along c": 22.7, "mean": 23.9}}, "at_295_K": {"mean_free_path_nm": {"along a": 12.9, "along c": 17.7}, "current_weighted_mean_free_path_nm": {"along a": 17.4, "along c": 19.6}}, "on_the_0_K_Fermi_surface": {"electron_phonon_coupling": 0.643, "transport_coupling": {"along a": 0.585, "along c": 0.413}, "log_mean_phonon_meV": 59.2, "squared_plasma_energy_eV2": {"along a": 49.9, "along c": 43.4}}}}, "mean_resistivity_at_295_K": {"range_across_methods_as_percent_of_their_mean": 15.0, "over_copper's_in_the_same_functional": {"r²SCAN": 3.77, "PBEsol": 3.46, "RPBE": 3.51}}, "convergence_in_r²SCAN_at_295_K": {"meshes": {"electrons": [20, 20, 16], "phonons": [5, 5, 4], "scattering": [20, 20, 16]}, "compared_with": {"electrons": [35, 35, 24], "phonons": [7, 7, 6], "scattering": [28, 28, 24]}, "largest_change_of_the_resistivity_along_an_axis_percent": -0.1}, "notes_on_the_results": {"doubts": ["In PBEsol the program warned that its phonons hadn't converged with their meshes."]}, "run_times": ["r²SCAN relaxation of the crystal, with a search for lower electronic states, in the DFT code (3 atoms): 21 s on 16 vCPUs (AMD EPYC).", "PBEsol relaxation of the crystal, with a search for lower electronic states, in the DFT code (3 atoms): 36 s on 32 vCPUs (Intel Xeon).", "RPBE relaxation of the crystal, with a search for lower electronic states, in the DFT code (3 atoms): 66 s on 32 vCPUs (Intel Xeon).", "r²SCAN phonons and phonon-limited resistivity, in the DFT code, 3 runs (3 atoms): 36 to 128 s each on one H100.", "PBEsol phonons and phonon-limited resistivity, in the DFT code, 2 runs (3 atoms): 34 to 37 s each on one H100.", "RPBE phonons and phonon-limited resistivity, in the DFT code, 2 runs (3 atoms): 32 to 53 s each on one H100."]}